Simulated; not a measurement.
{"formula": "MoO2(NO3)2", "space_group": "P2_1/c", "property": "lattice thermal conductivity", "of": {"temperature_K": 300}, "method": {"name": "the phonons' Boltzmann equation by relaxation times, with three-phonon and isotope scattering, and wave-like tunnelling between branches, on forces from r²SCAN+rVV10", "program": "The DFT code and phono3py 4.13, with our own scripts for the force constants", "known_error": "In our tests near 300 K, some in PBEsol, crystals that were too anharmonic for this method or had imaginary modes came out at 0.3 to 4 times the measured value."}, "notes": ["The crystal is taken as perfectly ordered, and any mixing of its elements on one kind of site, as in a solid solution, would usually lower the conductivity, and greatly if their masses differ widely.", "An element's sites are numbered in the order in which the structure lists them.", "Wavevectors q are in the reciprocal axes of the conventional cell.", "The remaining notes are on the crystal's structure and ground state.", "In a wide-gap oxide of Ti, V, Nb, Ta, Mo or W, the gap in r²SCAN+rVV10 is typically 0 to 15% below the measured edge of absorption, by our tests."], "caution": "Some of these results are doubtful; see the notes after them.", "values": {"conductivity_W_per_m_K": null}, "structure": {"cell": {"a": 8.293, "b": 5.155, "c": 14.61, "beta": 111.8}, "sites": [["Mo", "4e", 0.0618, 0.141, 0.1714], ["N", "4e", 0.2234, 0.6689, 0.9571], ["N", "4e", 0.3541, 0.1283, 0.7736], ["O", "4e", 0.022, 0.6282, 0.733], ["O", "4e", 0.0757, 0.5519, 0.9286], ["O", "4e", 0.1359, 0.0098, 0.0898], ["O", "4e", 0.2092, 0.6103, 0.4113], ["O", "4e", 0.2403, 0.0321, 0.695], ["O", "4e", 0.3037, 0.149, 0.2947], ["O", "4e", 0.3536, 0.5878, 0.0159], ["O", "4e", 0.4872, 0.0265, 0.821]], "relaxed_in": "r²SCAN+rVV10", "starting_structure": "a calculated one from the Materials Project"}, "ground_state": {"method": "r²SCAN+rVV10", "program": "dft", "energy_above_hull_meV_per_atom": 0, "magnetic_order": "none"}, "notes_on_the_results": {"notes": ["The conductivity isn't settled, since the fitted force constants give imaginary phonons, among them one of 13i cm⁻¹ at q = (1/2, 0, 0) (in the Brillouin zone of P2_1/c), with 61% of its kinetic energy on O (16% on O7), 25% on Mo and 14% on N, so the crystal may be unstable at 0 K in this method, though the error from the fit or the k-points can be as large in a soft mode.", "With the imaginary modes simply left out, phono3py gives 0.48 W/(m K) at 300 K, as a mean over directions, with principal values from 0.40 to 0.54. That is by relaxation times and tunnelling, and without four-phonon scattering. It may be far off, and counts as no value. In our test in DFT, five real crystals with modes of up to 110i cm⁻¹ came out at 0.3 to 1.9 times their measured conductivities.", "Its harmonic spectrum, by frozen waves, leaves it unsettled whether any mode is imaginary. The lowest came out at 4i cm⁻¹ at q = (1/2, 0, 0)."]}, "run_times": {"this_property": ["Drawing of randomly displaced supercells: 8 s on 4 vCPUs (AMD EPYC).", "r²SCAN+rVV10 single point, 74 runs: from 10 s (132 atoms, 2 k-points) to 53 s (220 atoms, 4 k-points) on 16 vCPUs, summing to 27 min.", "r²SCAN DFPT permittivity and Born charges with their ground state (44 atoms, 18 k-points, further k-points of its own for the field's response): 38 s on 16 vCPUs (Intel Xeon).", "phono3py, harmonic phonons, after a fit of force constants to given forces (44 atoms, 105 q-points): 13 min on 16 vCPUs (AMD EPYC).", "phono3py, phonon Boltzmann transport by relaxation times with three-phonon scattering, after a fit of force constants to given forces (44 atoms, 105 q-points): 17 min on 16 vCPUs (AMD EPYC).", "Together these used 15 vCPU-hours."]}}